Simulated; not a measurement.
{"fragment": "SiH3SiH2SiH2", "formula": "Si3H7", "covered_by": "acac*, 5 in the cell, or 3.4 a nm²", "abbreviations": {"acac": "acetylacetonate, C5H7O2"}, "face": "CoSi₂(111)", "about": "Part of a network of reactions for the thermal atomic layer deposition of CoSi2 on itself. The slab was cut from the crystal at rev-vdW-DF2's lattice (a = 5.349 Å), and is 10.7 Å thick, with its lowest 50% of atoms held and Si outermost. In rev-vdW-DF2 it had the lowest surface energy of 18 endings of 9 low-index faces that aren't polar, each in its smallest cell, at chemical potentials midway between those of the film's equilibria with its two neighbouring solids. In rev-vdW-DF2's tests of this slab with Cl, CO and an adatom, a finer k-mesh than the energies' moved an energy of adsorption by up to 0.02 eV (1.6%), a wider cell (where the site was the same) by 0.01 eV (1.2%), and more held layers by 0.09 eV (7.5%), where the percentages are of those energies' mean size.", "method": "Plane-wave PAW DFT in our DFT code. rev-vdW-DF2 made the structures and vibrations, from starts that learned potentials proposed, and r²SCAN+rVV10, optB88-vdW and RPBE are single points on those structures. optB88-vdW is close kin to rev-vdW-DF2, so their agreement shows little. RPBE has no dispersion, so it binds large fragments too weakly, to the slab and to each other. A star marks what is adsorbed. Energies are electronic, with no zero-point energy unless they say so. PET-MAD ran with D3 dispersion. The slab is Co48Si96, with its lowest 72 atoms held, in a cell of 1.49 nm² by 30 Å, with a dipole correction. Its k-mesh is 2×2 shifted for structures and 3×3 shifted for energies, which are extrapolated from a Gaussian smearing of 0.2 eV. Each energy had a search for lower electronic states. rev-vdW-DF2's also tested for a magnet, and the other methods have spin only where it found one. In a bond or a structure the slab's atoms are marked (s) and the layer's (l), and z is from the slab's highest atom under the layer alone. Atoms count as bonded within 1.22 times the sum of their covalent radii plus 0.1 Å, and hollows of different stacking aren't told apart. Wavenumbers are with the slab held still, so by the reduced mass the stretch of a bond to one of its atoms is too low, by up to about half where that atom is much the lighter. The layer is held still too, so the stretch of a heavy atom's bond to one of its light atoms can be several times too low. The layer's copies are spectators, and whatever the equation names is added to them. Every structure has that same count, which stay whole on the slab but are arranged anew, and its energy is taken against the layer alone, as its own search arranged it, which needn't be the lowest way. What is added can squeeze the spectators into the rest of a small cell, which can cost more than on a wide face at this coverage. Only a metal atom that is added, bare or in a complex, may bond to spectators, and not if one of its ligands is their like. Any other bond to one counts as another species, and so as another step. Whether such a layer would form, or last at a process's temperature, isn't tested here.", "the_layer_alone_in_rev-vdW-DF2": {"copies_by_their_bonds": {"O to 1 Si (×2)": 5}}, "known_errors": ["Against 9 binding energies of H, O and small molecules on Ru, Rh and Ir, derived from measurements, the mean absolute error was 0.33 eV (29% of the mean size) in rev-vdW-DF2, 0.49 (43%) in r²SCAN+rVV10, 0.33 (29%) in optB88-vdW and 0.29 (25%) in RPBE. In rev-vdW-DF2, all of them were too strong. RPBE's error is mostly that of NH₃ and two alkanes, which it binds too weakly or not at all. In rev-vdW-DF2, 7 differences between them of over 0.2 eV (0.61 on average) were 25% off, and 100% had the right sign. So rev-vdW-DF2 missed our pass mark (0.2 eV and 25%, with differences under 50% off and 85% right in sign). Trends between faces are barely tested. No measured case had a halogen, a precursor or a large ligand, or was on Mo or a compound.", "That check is of clean faces. Among spectators only two values were checked, water's binding among O on Ru and CO's barrier to burning among O on Rh (with 0.44 of a layer, against the measured 0.5), and the mean absolute error was 0.18 eV (20% of the mean size) in rev-vdW-DF2, 0.33 (37%) in r²SCAN+rVV10, 0.18 (21%) in optB88-vdW and 0.27 (30%) in RPBE. These are too few for a pass.", "A lower arrangement may exist. A fragment that is no step's reactant has seldom had such a start.", "Of 161 random states and tops on covered faces, a search twice as long from another seed found one lower by over 0.1 eV for 29 (18%), by 1.12 eV at most, and only a higher one for 25. It found one for 1 of the 2 that had none.", "In 14 random cases with no spin in the narrower cells, VASP's r²SCAN+rVV10 gave the saddles' heights over their two ends within 0.008 eV of this program's on average (1.0% of their mean size), and 0.04 eV at worst."], "search": "The learned potential PET-MAD relaxed 68 starts, and then 80 changes to the lowest. Some were set aside, as it bonded to a spectator (9 starts); it broke up (2 starts); two spectators came within bonding distance (2 starts); a spectator broke up (1 start). Another learned potential relaxed the lowest again. DFT relaxed 3 of the proposed structures.", "reaction": "3 SiH4(g) → SiH3SiH2SiH2* + 2.5 H2(g)", "its_energy_eV": {"covered": {"r²SCAN+rVV10": -1.2, "optB88-vdW": 0.25, "RPBE": 1.44, "signs": "differ"}, "clean": {"rev-vdW-DF2": -1.04, "r²SCAN+rVV10": -1.11, "optB88-vdW": -0.97, "RPBE": -0.09}}, "rise_from_the_clean_face_eV": {"rev-vdW-DF2": 0.87, "r²SCAN+rVV10": -0.08, "optB88-vdW": 1.22, "RPBE": 1.52, "range": "1.60 eV, 173% of their mean size (1.30 eV without RPBE)", "signs": "differ"}, "in_rev-vdW-DF2": {"bonded": "Si to 1 Si", "bonded_on_the_clean_face": "Si to 1 Co and 2 Si", "bonds_to_the_slab_Å": {"Si1–Si(s)": [2.38]}, "own_bonds_Å": {"Si1–H2": 1.49, "Si1–H3": 1.51, "Si1–Si4": 2.4, "Si4–H5": 1.51, "Si4–H6": 1.49, "Si4–Si7": 2.36, "Si7–H8": 1.5, "Si7–H9": 1.5, "Si7–H10": 1.5}, "bader_charge_e": -0.25, "bader_charges_e": {"Si1": 1.3, "Si4": 1.22, "Si7": 1.79}, "work_function_eV": {"the_layer_alone": 2.62, "with_it": 2.82}, "wavenumbers_cm-1": "45 72 89 106 112 138 165 247 368 389 415 429 486 494 629 669 721 743 857 881 919 924 930 2042 2076 2109 2114 2120 2151 2187", "to_the_nearest_spectators_Å": ["H5–H(l) 2.07", "H2–O(l) 2.36", "Si4–H(l) 2.94"], "structure_Å": "Si1 0.00 0.00 2.09; H2 -1.47 -0.01 2.35; H3 0.40 1.45 2.23; Si4 0.57 -0.75 4.29; H5 -0.66 -1.35 4.94; H6 1.63 -1.75 4.60; Si7 0.97 1.11 5.70; H8 0.71 2.42 5.00; H9 2.38 1.17 6.21; H10 0.08 1.08 6.90; Si(s) 0.09 -0.50 -0.23; H(l) -2.40 -1.31 3.81; O(l) -3.42 1.13 1.64; H(l) -0.47 -3.48 4.00"}, "notes": ["Some of the clean face's values are from a cell of another width."], "doubts": ["Some of these results are doubtful; see the notes after them."], "notes_on_the_results": {"doubts": ["SiH3SiH2SiH2*, with the layer, moves an atom of the slab by about 0.97 Å, so it doesn't simply lie on the face as that was cut.", "SiH3SiH2SiH2* on the clean face has a pose 0.38 eV lower in rev-vdW-DF2 that counts as broken, though its Si–H distance is only 2.06 Å, so its energy depends on where a bond is taken to end.", "In rev-vdW-DF2 2 of 4 starts of SiH3SiH2SiH2* on the clean face didn't stay as they were. The lowest of those became SiH3SiHSiH2* + H*, 0.38 eV below the given state, which may be short-lived."]}, "run_times": ["a search for a fragment's layers with the learned potential PET-MAD (270 atoms): 12,859 s on 16 vCPUs (AMD EPYC).", "anneals by molecular dynamics, and relaxations with a learned potential, and not DFT (214 atoms): 112 s on one shared H100.", "relaxations with a learned potential, and not DFT, 2 runs (214 to 224 atoms): 3 to 5 s each on one shared H100.", "rev-vdW-DF2 relaxation of a slab in our DFT code, 8 runs (214 to 224 atoms): 521 to 1,614 s each on 16 vCPUs (AMD EPYC, Intel Xeon).", "rev-vdW-DF2 single point on a slab in our DFT code, with a search for lower electronic states, 3 runs (214 to 224 atoms): 415 to 589 s each on 32 vCPUs (AMD EPYC).", "a search for a fragment's poses with the learned potential PET-MAD (154 atoms): 644 s on 16 vCPUs (AMD EPYC).", "a search for a fragment's poses among spectators with the learned potential PET-MAD (224 atoms): 3,283 s on 16 vCPUs (AMD EPYC).", "r²SCAN+rVV10 single point on a slab in our DFT code, with a search for lower electronic states, 2 runs (214 to 224 atoms): 353 to 368 s each on 32 vCPUs (Intel Xeon).", "optB88-vdW single point on a slab in our DFT code, with a search for lower electronic states, 2 runs (214 to 224 atoms): 65 to 129 s each on 32 vCPUs (AMD EPYC, Intel Xeon).", "RPBE single point on a slab in our DFT code, with a search for lower electronic states, 2 runs (214 to 224 atoms): 63 to 64 s each on 32 vCPUs (AMD EPYC).", "rev-vdW-DF2 single point on a slab in our DFT code, with a search for lower electronic states (214 atoms): 122 s on 16 vCPUs (Intel Xeon).", "rev-vdW-DF2 force constants of an adsorbate by finite differences in our DFT code, 2 runs (224 atoms): 744 to 752 s each on 16 vCPUs (AMD EPYC)."]}